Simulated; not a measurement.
{"formula": "CuNiCr4Se8", "space_group": "F-43m", "property": "lattice thermal conductivity", "of": {"temperature_K": 300}, "method": {"name": "harmonic phonons by finite displacements in r²SCAN", "program": "The DFT code for the forces and phonopy 4.13 for the interpolation, with our own scripts for the force constants and sums"}, "notes": ["The electrons are smeared by 0.15 eV, which weakens any anomaly that comes from the Fermi surface.", "The k-points can move a metal's low modes far: in our tests a denser mesh raised one by half in one metal, and made a large imaginary one real in another.", "r²SCAN can invent an imaginary mode in a magnetic metal: in our test it gave a stable ferromagnet (hcp Co) a large one, in two programs.", "The remaining notes are on the crystal's structure and ground state.", "Without a U, r²SCAN can turn an insulating sulfide or selenide with moments into a metal, as r²SCAN did GaV₄S₈ in our tests, though most such metals had no gap in HSE06 either.", "r²SCAN can give a metal moments that are too large, or that the real one lacks, and can choose the wrong order."], "caution": "Some of these results are doubtful; see the notes after them.", "values": {"conductivity_W_per_m_K": null}, "structure": {"cell": {"a": 10.362}, "sites": [["Cu", "4a", 0, 0, 0], ["Ni", "4c", 0.25, 0.25, 0.25], ["Cr", "16e", 0.6259, 0.6259, 0.6259], ["Se", "16e", 0.3811, 0.3811, 0.3811], ["Se", "16e", 0.8676, 0.8676, 0.8676]], "relaxed_in": "r²SCAN", "starting_structure": "a calculated one from the Materials Project"}, "ground_state": {"method": "r²SCAN", "program": "dft", "energy_above_hull_meV_per_atom": 2, "magnetic_order": "ferrimagnetic"}, "notes_on_the_results": {"notes": ["No conductivity was calculated, since the Boltzmann equation needs every phonon to be real.", "Harmonic force constants are symmetric, but those from this crystal's frozen waves depart from that by up to 4.7 eV/Å², where under 0.01 is usual. So the waves' forces are unsound, perhaps because the electrons didn't keep one state as the atoms moved, and they don't show whether the crystal would distort. None of the spectrum's numbers counts as a value.", "The imaginary modes weren't calculated again with more k-points, although too few can make one where the bands are steep.", "There are imaginary modes at 3 of the 3 wavevectors that were calculated. The lowest calculated mode is 398i cm⁻¹ at X. It has 84% of its kinetic energy on Se and 13% on Ni. Se moves furthest."], "on_the_method": {"known_error": "This calculation's forces are unsound, so the errors that the method had in our tests don't apply to it."}}, "run_times": {"this_property": ["r²SCAN single point (14 atoms, 6×6×6 k-mesh, spin-polarised): 46 s on 4 vCPUs (AMD EPYC).", "r²SCAN single point, 24 runs (spin-polarised): from 2.4 min (14 atoms, 6×6×6 k-mesh) to 9.5 min (28 atoms, 108 k-points) on 16 vCPUs (AMD EPYC), summing to 2.5 h.", "phonopy, phonon spectrum and thermal properties from given force constants (14 atoms): 2 s on 4 vCPUs (AMD EPYC).", "phonopy, phonon density of states from given force constants (14 atoms): 1 s on 4 vCPUs (AMD EPYC).", "Together these used 39 vCPU-hours."]}}